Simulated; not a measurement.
{"formula": "SrBi2Ta2O9", "space_group": "Aea2", "property": "band gap under pressure", "method": {"name": "r²SCAN, from cells of slightly less and more volume with the shape and atoms relaxed, at 0 K", "program": "dft", "known_error": "In our tests of r²SCAN on nine mostly stiff crystals without moments, the gap's dE/d ln V was on average 1.0 eV from the measured one and its dE/dP 7 meV per GPa, though a soft crystal's error per GPa can be many times that."}, "notes": ["The slopes leave out spin–orbit coupling, which can change them."], "caution": "Some of these results are doubtful; see the notes after them.", "structure": {"cell": {"a": 5.554, "b": 25.159, "c": 5.585}, "sites": [["Sr", "4a", 0, 0, 0], ["Bi", "8b", -0.0065, 0.2003, 0.1081], ["Ta", "8b", -0.0004, 0.0833, 0.5016], ["O", "4a", 0, 0, 0.4866], ["O", "8b", -0.0113, 0.158, 0.477], ["O", "8b", 0.2384, 0.076, 0.2304], ["O", "8b", 0.2405, 0.4256, 0.2508], ["O", "8b", 0.2545, 0.2499, 0.8035]], "relaxed_in": "r²SCAN", "starting_structure": "a calculated one from the Open Quantum Materials Database"}, "values": {"gap_slope_with_pressure_meV_per_GPa": null, "gap_slope_with_log_volume_eV": null, "least_direct_gap_slope_with_log_volume_eV": null, "hydrostatic_bulk_modulus_GPa": 68.5}, "ground_state": {"method": "r²SCAN", "program": "dft", "energy_above_hull_meV_per_atom": 5, "band_gap_eV": 2.86, "band_gap_with_spin_orbit_eV": 2.84, "magnetic_order": "none"}, "notes_on_the_results": {"notes": ["With 2% less and more volume (steps of 0.02 in ln V), and the shape and atoms relaxed, the pressure changes by +1.28 and −1.46 GPa, which is a bulk modulus of 68.5 GPa. Each 1% of volume changes a by 0.21%, b by 0.46% and c by 0.32%.", "The r²SCAN gap changes by +45 meV when squeezed and by +2 meV when stretched. Those make no single slope. The squeezed side alone gives a dE/d ln V of −2.26 eV and the stretched side 0.11, and neither counts as a result.", "The least direct gap changes by +61 meV when squeezed and by −2 meV when stretched. Those make no single slope. The squeezed side alone gives a dE/d ln V of −3.03 eV and the stretched side −0.08, and neither counts as a result.", "Its elastic constants didn't settle whether the structure is mechanically stable, and these results are for it with its symmetry kept.", "The remaining notes are on the crystal's structure and ground state.", "The crystal lies 5 meV per atom above another structure of this formula, a measured one (COD 1525918) in space group Cmc2_1.", "Without spin–orbit coupling, a wide gap in r²SCAN of an oxide of Bi is typically within about 10% of the measured edge of absorption."]}, "run_times": {"this_property": ["r²SCAN relaxation in a fixed cell, 8 runs (28 atoms, 100 k-points): from 26 s (1 step) to 1.8 min (6 steps) on 16 vCPUs (AMD EPYC), summing to 9.9 min.", "r²SCAN single point with band energies, 3 runs (28 atoms, 32 k-points, bands at 27 k-points): 15 to 23 s each on 16 vCPUs (AMD EPYC), summing to 53 s.", "Together these used 2.9 vCPU-hours."]}}